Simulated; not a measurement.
{"formula": "Ba3Cr2NpO9", "space_group": "P-3m1", "property": "Bader charges", "method": {"name": "r²SCAN+U (U = 1 eV on Cr and 1 eV on Np), with Bader's analysis of the density", "program": "our DFT code", "known_error": "In our tests on over 100 crystals, our DFT code's and VASP's mean charges of an element differed by 0.01 e in the median, and by about 0.3 e at most, in perchlorates, where our DFT code's match a calculation with all the electrons."}, "notes": ["Sites are numbered by element in the order of the structure's list, and are given only where an element's atoms differ by 0.05 e or more.", "A Bader charge is not an oxidation state: in a salt it's usually smaller, and in an alloy it also counts how the atoms share the space.", "Our own script averages the atoms' charges, and gives any maximum of the density on a bond between two like atoms of a non-metal or metalloid to those atoms.", "The values leave out spin–orbit coupling.", "The remaining notes are on the crystal's structure and ground state.", "The ground state's moments on neptunium are the spins alone, without the orbital moments that spin–orbit coupling brings. The real moments on neptunium, and their order, may be quite different, or they may vanish.", "In our tests on oxides, the gap in r²SCAN with a U missed measured ones by 0.5 eV on average, and was about as often too wide as too narrow.", "With spin–orbit coupling a gap in r²SCAN+U is usually too narrow, so it needn't be nearer the real one than the gap without.", "r²SCAN+U can choose the wrong magnetic order, or give one to a crystal that really has none."], "values": {"mean_charges_e": {"Ba": 1.58, "Cr": 1.87, "Np": 2.73, "O": -1.25}, "charges_of_unlike_sites_e": {"O1": -1.32, "O2": -1.21}, "mean_basin_volumes_Å3": {"Ba": 21.1, "Cr": 7.9, "Np": 13.3, "O": 12.4}}, "structure": {"cell": {"a": 5.752, "c": 7.121}, "sites": [["Ba", "1a", 0, 0, 0], ["Ba", "2d", "1/3", "2/3", 0.3093], ["Cr", "2d", "1/3", "2/3", 0.8478], ["Np", "1b", 0, 0, 0.5], ["O", "3e", 0.5, 0, 0], ["O", "6i", 0.1683, 0.8317, 0.6697]], "relaxed_in": "r²SCAN+U (U = 1 eV on Cr and 1 eV on Np)", "starting_structure": "a calculated one from the Alexandria database"}, "ground_state": {"method": "r²SCAN+U", "program": "our DFT code", "energy_above_hull_meV_per_atom": 0, "magnetic_order": "antiferromagnetic"}, "run_times": {"this_property": ["Our DFT code, r²SCAN+U single point with Bader charges (30 atoms, 144 k-points, spin-polarised): 61 s on 16 vCPUs (Intel Xeon)."]}}